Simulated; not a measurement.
{"formula": "Sc8C3S4F", "space_group": "R-3m", "property": "optical response and colour of a metal", "method": {"name": "r²SCAN", "program": "dft", "known_error": "In our tests on 21 metals, its reflectance near 633 nm missed the measured one by 4 percentage points in the median, but by 19 to 28 in copper, TiN and AuAl₂, and in an earlier test by 38 in VN."}, "notes": ["The spectrum is that of independent particles, without local fields or spin–orbit coupling. The free electrons' damping isn't calculated, but taken as 0.1 eV. The transitions between bands are smeared by 0.1 eV, and their lifetimes, which would smooth peaks and dips, are left out.", "A reflectance is a flat surface's at normal incidence, and the colour is that of its mirror reflection in daylight. They and ε are means over polarisations. The film is free-standing and has that mean ε, and the sunlight is AM1.5G. The sphere is far smaller than the wavelength, and a value for a range is a mean over photon energy. The dip is the lowest clear local minimum from 390 to 750 nm, and its place is only rough.", "The lowest plasmon is taken as the first energy at which ε₁ rises through zero with an ε₂ under 2, or under 5 if that zero is sharp. The strongest peak of energy loss can lie far higher. Over 8 eV ε₁ often grazes zero, so the plasmon can be many eV wide, and another zero could have counted. Its energy hasn't been tested against measurement."], "structure": {"cell": {"a": 6.938, "c": 17.52}, "sites": [["Sc", "6c", 0, 0, 0.2364], ["Sc", "18h", 0.156, 0.844, 0.0951], ["C", "9d", 0.5, 0, 0.5], ["S", "3a", 0, 0, 0], ["S", "9e", 0.5, 0, 0], ["F", "3b", 0, 0, 0.5]], "relaxed_in": "r²SCAN", "starting_structure": "a calculated one from the Alexandria database"}, "values": {"unscreened_plasma_energy_of_free_electrons_eV": 3.25, "least_unscreened_plasma_energy_over_polarisations_eV": 3.13, "polarisation_of_plasmon_and_onset": "along c", "lowest_plasmon_eV": 11.77, "interband_onset_eV": null, "reflectance_percent": {"450 nm": 29, "550 nm": 31, "633 nm": 25, "650 nm": 23}, "permittivity_at_633_nm": {"ε1": 6.7, "ε2": 3.7}, "dip_in_reflectance": {"wavelength_nm": 740, "reflectance_percent": 18}, "interband_ε2": {"0.5 eV": 22, "0.75 eV": 11, "1 eV": 6.5, "1.25 eV": 5.6, "1.5 eV": 4.4, "2 eV": 3.9, "3 eV": 5.8, "5 eV": 7.2}, "colour_CIELAB": {"L*": 62, "a*": -8, "b*": 1, "C*": 8}, "sunlight_absorbed_by_an_opaque_piece_percent": 63, "daylight_through_a_10_nm_film_percent": 51, "width_of_hyperbolic_range_eV": 0.0, "absorption_of_a_small_sphere_in_water_um2_per_um3": {"400 to 700 nm": 13, "700 to 1350 nm": 15}, "mean_interband_ε2_from_800_to_2500_nm": 9.0}, "ground_state": {"method": "r²SCAN", "program": "dft", "energy_above_hull_meV_per_atom": 45, "magnetic_order": "none"}, "notes_on_the_results": {"notes": ["The free electrons' plasma energy is 3.25 eV (3.1 across c and 3.5 along c). The plasmon is given for light polarised along c, where the crystal conducts best. That polarisation's ε₁ first rises through zero at 1.44 eV, but with an ε₂ of 2.5 that is too damped to count as a plasmon. With such a loss a zero counts only if its width is under a fifth of its energy, and this one's width is 0.38 eV. The lowest zero that is sharp, or has little loss, is the plasmon at 11.77 eV.", "Up to 8 eV, the mean ε₂ of the transitions between bands has local peaks of 8.3 at 2.5 eV and 8.8 at 5.6 eV. For light polarised along c, the ε₂ of the transitions between bands is already over 1 at 0.3 eV, the lowest energy that is looked at, so no onset is given. But it falls under 1 higher up. Counting only energies below 5 eV, it stays there longest from 1.65 eV, and that stretch ends at 1.92 eV. A clear window, in which it stays under 1 just above the plasmon, is looked for only where the plasmon lies under 5 eV.", "Between 0.5 and 5 eV, a small sphere of it in water absorbs with its most prominent peak at 1.26 eV, where its cross-section for each volume is 22 μm² per μm³ and ε is −2.6 + 3.5i for the polarisation that absorbs most. By 5 eV that cross-section has risen further, to 33. The sphere's plasmon needs ε₁ near −3.5 and a small ε₂.", "From 1.25 eV to 1.43 eV, ε₁ is negative for one polarisation and positive for another, and that is the widest of several such stretches. But to count as hyperbolic it has to be larger in size than ε₂ in both, and no such range is 0.05 eV wide. Within that stretch it comes nearest at 1.41 eV, where ε is 0.67 + 6.9i across c and −0.36 + 2.7i along c."]}, "run_times": {"this_property": ["r²SCAN single point with independent-particle optics (16 atoms, 320 k-points, 181 bands, k·p interpolation between the k-points): 2.9 min on 4 vCPUs (AMD EPYC)."]}}